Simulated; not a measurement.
{"formula": "LiMnO(PO4)", "space_group": "P-1", "property": "lattice thermal conductivity", "of": {"temperature_K": 600}, "method": {"name": "the phonons' Boltzmann equation with three-phonon, four-phonon and isotope scattering but none by spins, and wave-like tunnelling between branches, on forces from r²SCAN+U", "program": "The DFT code, phono3py 4.13 and FourPhonon 1.3, with our own scripts for the force constants", "known_error": "In our tests near 300 K, some in PBEsol, crystals that were too anharmonic for this method or had imaginary modes came out at 0.3 to 4 times the measured value."}, "notes": ["The crystal is taken as perfectly ordered, and any mixing of its elements on one kind of site, as in a solid solution, would usually lower the conductivity, and greatly if their masses differ widely.", "The forces are those of the antiferromagnetic state that was calculated, at 0 K. Heat that the spins carry is left out, and so is their scattering of phonons. That scattering would lower the lattice's part, above all where the spins are disordered. In our test at 300 K, MnF₂, MnO and MnTe, and NiO and Fe₂O₃ with a U, came out at 0.7 to 1.4 times their measured conductivities, but Cr₂O₃ at 3.4 times.", "An element's sites are numbered in the order in which the structure lists them.", "Wavevectors q are in the reciprocal axes of the conventional cell.", "The remaining notes are on the crystal's structure and ground state.", "In our tests on oxides, the gap in r²SCAN with a U missed measured ones by 0.5 eV on average, and was about as often too wide as too narrow.", "r²SCAN+U can choose the wrong magnetic order, or give one to a crystal that really has none."], "caution": "Some of these results are doubtful; see the notes after them.", "structure": {"cell": {"a": 5.089, "b": 5.196, "c": 6.82, "alpha": 106.54, "beta": 106.98, "gamma": 99.7}, "sites": [["Li", "2i", 0.2751, 0.6523, 0.2514], ["Mn", "1a", 0, 0, 0], ["Mn", "1b", 0, 0, 0.5], ["P", "2i", 0.3217, 0.649, 0.757], ["O", "2i", 0.1016, 0.9466, 0.2601], ["O", "2i", 0.1054, 0.666, 0.8764], ["O", "2i", 0.2583, 0.7874, 0.5831], ["O", "2i", 0.3094, 0.3412, 0.648], ["O", "2i", 0.3739, 0.2281, 0.0744]], "relaxed_in": "r²SCAN+U (U = 1.7 eV on Mn)", "starting_structure": "a calculated one from the Materials Project"}, "values": {"conductivity_W_per_m_K": null}, "ground_state": {"method": "r²SCAN+U", "program": "dft", "energy_above_hull_meV_per_atom": 18, "magnetic_order": "antiferromagnetic"}, "notes_on_the_results": {"notes": ["The conductivity isn't settled, since the calculation gives its phonons a mean width of 19.9% of their frequencies, counting none as over 100%, which is too wide for the method, whose limit is 8%. That width may be the method's error, since the crystal has stiff bonds, with phonons up to 1165 cm⁻¹, and where such bonds swing, as in a molecular ion, this method can overstate four-phonon scattering. Without four-phonon scattering, whose calculated rates are unsure once they are so high, the mean width would be 7.9%. The fitted force constants give no imaginary phonon.", "The solution itself came to 2.02 W/(m K), as a mean over directions. That and the figures below may be far off, and count as no values. In our tests, crystals that were too anharmonic mostly came out at 0.4 to 0.9 times their measured conductivities, but CuI at 4 times. The force constants were fitted to the forces in 70 randomly displaced supercells, with Born charges found by perturbation theory with PBEsol+U, on the crystal as relaxed in that, with a U of 3.9 eV on Mn.", "By direction, the solution came to 1.88 W/(m K) along a, 1.70 along b and 2.49 along c, and its principal values are 1.67, 1.84 and 2.55. The lowest lies 15° from the normal to a and c.", "The heat capacity is 3.64 MJ/(m³ K). In displacements as large as classical thermal motion's, the cubic forces are 20% of the harmonic ones. The strongest bonds set that figure, which says little of a loosely held atom. Over all the modes, most of which carry little heat, the phonons' widths are on average 19.9% of their frequencies, and would be 7.9% without four-phonon scattering. Four-phonon collisions make 35% of the scattering of those that carry the heat.", "Half of the heat is carried by phonons below 252 cm⁻¹, and nine tenths below 731, in a spectrum that reaches 1165 and whose widest gap runs from 807 to 954. Half is carried by free paths of over 1.4 nm, in modes that hold 1.4% of the heat capacity. Half is carried by phonons that are faster than 4.0 km/s, and half by those that live longer than 0.28 ps. These medians follow whichever modes still carry the heat, so more scattering can raise them.", "By frequency, in steps of 100 cm⁻¹ from zero, the shares of the heat are 39, 7, 8, 9, 7, 3, 12, 10, 0 and 1%, with 5% above 1000. By branch, counted from the lowest at each wavevector, the first 6 carry 17, 17, 6, 0, 1 and 2%, and the other 42 together 56%.", "These are the 8 modes with the largest shares of the heat on this mesh of 441 wavevectors, each with its number of equivalent wavevectors, its frequency, speed and lifetime, and their joint share: branch 2 at q = (0, 0, 1/7), ×2, 42 cm⁻¹, 5.7 km/s, 5.7 ps, 3.5%; branch 1 at q = (0, 0, 1/7), ×2, 33 cm⁻¹, 4.2 km/s, 7.5 ps, 2.5%; branch 1 at q = (1/9, 0, −2/7), ×2, 58 cm⁻¹, 4.8 km/s, 5.6 ps, 2.0%; branch 2 at q = (1/9, 0, −1/7), ×2, 47 cm⁻¹, 5.1 km/s, 3.7 ps, 1.9%; branch 3 at q = (0, 0, 1/7), ×2, 64 cm⁻¹, 8.2 km/s, 1.4 ps, 1.8%; branch 2 at q = (1/9, 0, 0), ×2, 37 cm⁻¹, 4.7 km/s, 4.0 ps, 1.7%; branch 3 at q = (1/9, 0, 0), ×2, 60 cm⁻¹, 7.1 km/s, 1.6 ps, 1.5%; branch 3 at q = (1/9, 0, −1/7), ×2, 70 cm⁻¹, 7.8 km/s, 1.1 ps, 1.3%. The modes nearest Γ also stand for the longer waves that the mesh misses, so their shares, and those of the lowest frequencies, depend on the mesh. The four-phonon rates are sampled at random, so the lifetime and share of a mode that is scattered mostly that way can be far off.", "It would be 60% higher without four-phonon scattering, the same with one isotope of each element, and 1% lower by relaxation times, which treat every collision as resisting the flow. Tunnelling between modes gives 50% of it, or 1.0 W/(m K), which is left out of the shares of the heat above. Our own correction for the longest sound waves, which phono3py's mesh samples poorly, gives 5% of the conductivity. In grains of 100 nm, whose walls scatter every phonon, it is 1.96 W/(m K), or 97% as much. That includes 1.0 W/(m K) of tunnelling, which was calculated again with the walls' scattering added to the modes' widths. Of the heat in those grains, tunnelling aside, half is carried below 283 cm⁻¹ and nine tenths below 731, and the lowest three branches carry 37%. With tunnelling, the conductivity within such a grain is 1.83 W/(m K) along a, 1.67 along b and 2.41 along c. Tunnelling isn't calculated again for the mean values without four-phonon scattering and with one isotope of each element, but is held at 1.0 W/(m K).", "By the fitted force constants, the lowest optical mode at Γ is 105 cm⁻¹, with 84% of its kinetic energy on Li; and the lowest mode of the waves that double the cell, at q = (0, 1/2, 0), is 83 cm⁻¹, with 54% of its kinetic energy on O (30% on O5 and 13% on O2), 22% on Mn (16% on Mn1) and 15% on Li. A mode can be low because its atoms are heavy, so these shares needn't show which atom is held most loosely.", "At 600 K its phonons are strongly damped. Heat then also shifts their frequencies, which is left out, and can change the value by a third or more. The widths and the four-phonon share may be too high, and the conductivity too low, since the crystal has stiff bonds, with phonons up to 1165 cm⁻¹, and where such bonds swing, as in a molecular ion, this method can overstate four-phonon scattering.", "A separate calculation of its harmonic spectrum, by frozen waves, found no imaginary mode at its own wavevectors."]}, "run_times": {"this_property": ["Drawing of randomly displaced supercells: 4 s on 4 vCPUs (AMD EPYC).", "r²SCAN+U single point, 74 runs (spin-polarised): from 25 s (96 atoms, 8 k-points) to 2.3 min (160 atoms, 12 k-points) on 16 vCPUs, summing to 72 min.", "PBEsol+U single point, 2 runs (32 atoms, spin-polarised): 11 s (40 k-points) and 25 s (140 k-points) on 16 vCPUs (AMD EPYC).", "PBEsol+U relaxation (32 atoms, 40 k-points, spin-polarised, 7 steps): 21 s on 16 vCPUs (AMD EPYC).", "PBEsol+U single point with band energies, 3 runs (32 atoms, 140 k-points, spin-polarised): from 16 s (bands at 15 k-points) to 40 s (bands at 116 k-points) on 16 vCPUs (AMD EPYC), summing to 91 s.", "PBEsol+U DFPT permittivity and Born charges with their ground state (32 atoms, 90 k-points, further k-points of its own for the field's response, spin-polarised): 1.8 min on 16 vCPUs (AMD EPYC).", "phono3py and FourPhonon, phonon Boltzmann transport with three-phonon scattering and randomly sampled four-phonon processes, after a fit of force constants to given forces (16 atoms, 441 three-phonon q-points): 14 min on 16 vCPUs (AMD EPYC).", "Together these used 24 vCPU-hours."]}}